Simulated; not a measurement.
{"formula": "BaNiZn2", "space_group": "Cmcm", "property": "plasma frequency and Fermi velocity", "method": {"name": "r²SCAN", "program": "The DFT code and BoltzTraP2 26.3.1", "known_error": "In our tests on 28 metals, its plasma frequencies missed the measured ones by 13% in the median and were mostly too high, most of all in the magnets Fe and FeSn, at 1.7 and 2.6 times the measured."}, "notes": ["BoltzTraP2 interpolated the bands from 1446 irreducible k-points. The sums over the Fermi surface are at 300 K, without spin–orbit coupling. The plasma frequency is Drude's, unscreened. All electrons are taken to have one mean free path λ, which isn't calculated. Correlations that make electrons heavier are left out."], "structure": {"cell": {"a": 4.086, "b": 11.47, "c": 7.347}, "sites": [["Ba", "4c", 0, 0.041, 0.25], ["Ni", "4c", 0, 0.778, 0.25], ["Zn", "8f", 0, 0.3059, 0.0655]], "relaxed_in": "r²SCAN", "starting_structure": "a calculated one from the Alexandria database"}, "values": {"plasma_frequency_eV": 4.07, "rms_fermi_velocity_1e5_m_per_s": 4.97, "resistivity_times_mean_free_path_1e-16_ohm_m2": 16.2, "lowest_plasma_frequency_eV": 2.65, "highest_plasma_frequency_eV": 4.81, "resistivity_times_mean_free_path_along_best_axis_1e-16_ohm_m2": 11.4, "resistivity_times_mean_free_path_along_worst_axis_1e-16_ohm_m2": 31.4}, "ground_state": {"method": "r²SCAN", "program": "dft", "energy_above_hull_meV_per_atom": 9, "magnetic_order": "none"}, "notes_on_the_results": {"notes": ["The plasma frequency is 4.81 eV along a, 4.41 along c and 2.65 along b, with a root mean square of 4.07. On their own k-mesh, these sums have 0.55 states per eV and atom at the Fermi level.", "The resistivity times λ is 11.4 × 10⁻¹⁶ Ω m² along a, 15.3 along c and 31.4 along b, with a harmonic mean of 16.2."]}, "run_times": {"this_property": ["r²SCAN single point with band energies (8 atoms, 300 k-points, bands at 88 k-points): 28 s on 4 vCPUs (AMD EPYC).", "r²SCAN single point with band energies, 6 runs (8 atoms, 300 k-points): from 15 s (bands at 228 k-points) to 54 s (bands at 1,446 k-points) on 16 vCPUs (AMD EPYC), summing to 2.3 min.", "BoltzTraP2, band interpolation and Boltzmann transport, 4 runs (8 atoms, 6 bands): from 6 s (88 irreducible k-points) to 15 s (1,446 irreducible k-points) on 4 vCPUs (AMD EPYC), summing to 33 s.", "Together these used 41 vCPU-minutes."]}}